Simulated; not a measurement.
{"subject": "A step of wet etching: the Si–Ge bond of SiH₂(GeH₃)–GeH₃, attacked in water by HF, with 2 further water molecules", "context": "The cluster is a free molecule that stands for one site of SiGe, with no lattice to hold it. The etchant is met in dilute HF. Clusters and etchants are crossed systematically, so this needn't be a workable etch, and one step's rate isn't a film's etch rate.", "cluster_smiles": "[GeH3][SiH2:1][GeH3:2]", "etchant_smiles": "[FH:3]", "numbered_atoms": "1 is the centre, 2 leaves it, and 3 or an atom like it attacks. Protons on N, O, S and halogens are free to move, so the names are of the starting forms.", "total_charge": 0, "method": {"search": "A learned potential (OrbMol-v2), with a correction for the solvent that we fitted to DFT, searched at random for the complexes, intermediates and saddles, with protons passing directly or by way of the other molecules. It kept only paths on which the named etchant breaks the named bond, though a water may bind the centre too, and which leave the cluster's other bonds whole. So an attack by another of the molecules, on another bond or on a capping group may be faster. Most of that search ran on a quicker network that we taught to copy the potential, which then refined the lowest. All structures are closed shells, so no path by way of radicals, or of the solid's own electrons and holes, was searched.", "structures_and_vibrations": "B3LYP-D4 in PySCF, in a C-PCM continuum of water with SMD's radii (but at least 2 Å for metals), then converged the lowest candidates, followed each saddle downhill to both its ends by relaxations in short steps, and gave the vibrations, by differences of its forces. Its basis is def2-SVP on H to F, and def2-TZVP on heavier atoms without the main groups' f functions, with diffuse functions on N, chalcogens and halogens. Every structure, vibration and energy here is from DFT or beyond. ", "energies": "Final energies are single points by PySCF, in the def2-TZVPD basis with density fitting, in SMD's continuum of water at 25 °C, with SMD18's radii for Br and I and at least 2 Å for each metal. Elements past Kr have def2's scalar-relativistic core potentials, and there is no other relativity, no spin–orbit coupling and no counterpoise correction. The second continuum is C-PCM, with 1.2 times the van der Waals radii (1.32 Å for H, and at least 2.4 Å for metals) and no surface tensions. The values in a vacuum are on the same structures. There most ions with two or more negative charges don't bind their last electrons, which only the basis holds in. CCSD(T) is a composite estimate of its basis limit in a vacuum, with ωB97M-V's solvation energy added: Hartree–Fock in quadruple zeta, MP2's correlation extrapolated from triple and quadruple zeta (both by PySCF), and Psi4's DLPNO-CCSD(T) less its local MP2 in triple zeta, with its normal cut-offs, but for a tight one on pairs and looser ones on triples. The bases are jun-cc-pV(n+d)Z for H, B to F and Al to Cl, cc-pwCVnZ for the d block, and aug-cc-pwCVnZ less its highest diffuse shell for the heavier p block, with core potentials from Cu on. The d block's outer cores and the heavier p block's d shells are correlated, and other cores are frozen. On 14 small reactions of ours, the local approximation was 0.014 eV (0.6% of their mean size) from canonical CCSD(T) on average, and at most 0.04 eV (3%), and bound every complex a little too weakly.", "charges_and_bond_orders": "Charges, Wiberg's bond orders (both in intrinsic atomic orbitals) and frontier levels are ωB97M-V's in SMD. Atoms are numbered by their lines in that point's own structure, and angles are in degrees.", "free_energies": "A free energy adds to each method's energy the zero-point and thermal terms of a rigid rotor and harmonic oscillator, with Grimme's free-rotor entropy for soft modes, at 1 mol/L. Each state is the lowest arrangement that was found for it, with no symmetry number or entropy of conformers, so values are for one bond. Changes of conformer and of hydrogen bonds, the moves of protons away from an intermediate's centre or within the reactants' and products' complexes, and a metal's uptake of water are all taken to be fast.", "barriers_and_rates": "The barrier is the largest rise in free energy along the path, from the separate reactants, their complex, or any intermediate that is reached before that rise's top. B3LYP-D4, with estimated thermal terms, judges which minima off the path are so reached. But where such a minimum seemed deep enough to raise the barrier, and its way in lay within about 30 kJ/mol of that top, ωB97M-V at 25 °C settles it for all methods. Every method's barrier is along the path that is lowest by ωB97M-V, which needn't be its own lowest. Rates are Eyring's, with no tunnelling or recrossing. The continuum is that of pure water at 25 °C at every temperature, which is a rough stand-in for a hot or concentrated bath, and its own entropy is counted in the energy. Bringing molecules together costs a gas's entropy here, so a barrier from the separate reactants probably grows too fast with temperature, by roughly 15 kJ/mol in 100 K, and these rates give no reliable activation energy."}, "known_errors": "These calculations missed their check against measurements, in every method. On 31 measured rates of molecules in water, ωB97M-V's barriers are 13 kJ/mol (17%) off on average, which is over a hundredfold in rate. It orders 49 of 53 clearly different pairs of molecules' rates rightly, but its differences are about as far off as the measured ones are large. Against 19 etch rates of Si, Ge and their compounds, each taken as one site's barrier, it's 27 kJ/mol (30%) off, and orders only 16 of 21 clear pairs rightly, so it doesn't predict selectivities. Its 22 activation energies are 30 kJ/mol (51%) too low on average. No molecule tested an oxidation, fluoride's attack on Si, or any bond of Si or Ge but Si–O, and nothing tested HfO₂, ZrO₂, a low-k film or any III–V compound but AlN. For bonds of Ge, ωB97M-V rightly makes SiGe slower than Si in TMAH, but with a barrier 40 kJ/mol (46%) too high. That of Ge in H₂O₂ is 57 (83%) too high, which wrongly makes it slower than Si there, though it really etches far faster. In our own tests, three new searches in place of the one, with an earlier and less thorough way of following them up, moved 102 barriers by 4 kJ/mol (6%) on average, 13 of them by over 10, and by at most 26. Converging and vibrating the structures again in a triple-zeta basis on every atom moved 21 smaller cases' barriers by 1.2 kJ/mol (1.4%) on average, and by at most 4. The forces leave out the grid's response. Adding it, on a finer grid, moved 34 structures' free energies by 0.3 kJ/mol on average (0.4% of a typical barrier), and by at most 3.", "separate_reactants": {"about": "The zero of every level is the cluster alone at 1 mol/L, and the etchant together with its waters at 1 mol/L, each in the continuum.", "cluster": {"centre": "Si2", "centre's_charge": 0.28, "centre's_neighbours": [{"atoms": "Si2–Ge3", "group": "GeH₃, which leaves", "length_ang": 2.39, "bond_order": 1.0, "charge": 0.23}, {"atoms": "Si2–Ge1", "group": "GeH₃", "length_ang": 2.391, "bond_order": 1.0, "charge": 0.23, "angle_from_the_leaving_atom": 111}, {"atoms": "Si2–H7", "group": "H", "length_ang": 1.488, "bond_order": 0.96, "charge": -0.12, "angle_from_the_leaving_atom": 110}, {"atoms": "Si2–H8", "group": "H", "length_ang": 1.488, "bond_order": 0.96, "charge": -0.12, "angle_from_the_leaving_atom": 109}], "highest_filled_eV": -9.557, "lowest_empty_eV": 1.316}, "etchant_with_its_waters": {"molecules": "HF + 2 H₂O", "highest_filled_eV": -11.916}}, "mechanism": "associative: the centre takes a new group, and the bond breaks afterwards", "lowest_path_found": [{"point": "the reactants' complex", "molecules": "Ge₂SiH₈ + HF + 2 H₂O", "free_energy_at_25_C_kJ_per_mol": {"ωB97M-V": 27.8, "PBE0-D3(BJ)": 27.1, "r²SCAN-D4": 27.3, "LC-ωPBE-D3(BJ)": 26.8, "ωB97M-V in C-PCM": 39.3}, "energy_without_thermal_terms_by_ωB97M-V_kJ_per_mol": -20.2, "centre": "Si2", "centre's_charge": 0.28, "centre's_neighbours": [{"atoms": "Si2–Ge3", "group": "GeH₃, which leaves", "length_ang": 2.391, "bond_order": 1.0, "charge": 0.23}, {"atoms": "Si2–Ge1", "group": "GeH₃", "length_ang": 2.39, "bond_order": 1.0, "charge": 0.23, "angle_from_the_leaving_atom": 110}, {"atoms": "Si2–H10", "group": "H", "length_ang": 1.488, "bond_order": 0.96, "charge": -0.11, "angle_from_the_leaving_atom": 110}, {"atoms": "Si2–H11", "group": "H", "length_ang": 1.487, "bond_order": 0.96, "charge": -0.12, "angle_from_the_leaving_atom": 110}]}, {"point": "saddle 1", "what": "Between the two ends of its descents, Si2–F4 forms, H15 moves from F4 to O5 and H16 moves from O5 to O6.", "unstable_mode_per_cm": "79i", "that_mode_mostly_changes": ["F4–H15"], "free_energy_at_25_C_kJ_per_mol": {"ωB97M-V": 105.4, "PBE0-D3(BJ)": 107.5, "r²SCAN-D4": 100.3, "LC-ωPBE-D3(BJ)": 116.9, "ωB97M-V in C-PCM": 128.2}, "energy_without_thermal_terms_by_ωB97M-V_kJ_per_mol": 51.6, "centre": "Si2", "centre's_charge": 0.67, "centre's_neighbours": [{"atoms": "Si2–Ge3", "group": "GeH₃, which leaves", "length_ang": 2.593, "bond_order": 0.69, "charge": -0.03}, {"atoms": "Si2–Ge1", "group": "GeH₃", "length_ang": 2.399, "bond_order": 0.95, "charge": 0.15, "angle_from_the_leaving_atom": 88}, {"atoms": "Si2–F4", "group": "F", "length_ang": 1.775, "bond_order": 0.37, "charge": -0.69, "hydrogen_bonds_accepted": 0, "angle_from_the_leaving_atom": 171}, {"atoms": "Si2–H10", "group": "H", "length_ang": 1.493, "bond_order": 0.89, "charge": -0.18, "angle_from_the_leaving_atom": 83}, {"atoms": "Si2–H11", "group": "H", "length_ang": 1.486, "bond_order": 0.91, "charge": -0.16, "angle_from_the_leaving_atom": 93}], "other_changing_bonds": [{"atoms": "F4–H15", "length_ang": 2.351, "bond_order": 0}, {"atoms": "O5–H16", "length_ang": 1.376, "bond_order": 0.28}, {"atoms": "O6–H16", "length_ang": 1.092, "bond_order": 0.54}]}, {"point": "intermediate 1", "what": "an adduct", "molecules": "Ge₂SiH₈F⁻ + H₃O⁺ + H₂O", "free_energy_at_25_C_kJ_per_mol": {"ωB97M-V": 99.2, "PBE0-D3(BJ)": 97.9, "r²SCAN-D4": 93.9, "LC-ωPBE-D3(BJ)": 112.0, "ωB97M-V in C-PCM": 122.8}, "energy_without_thermal_terms_by_ωB97M-V_kJ_per_mol": 51.6, "centre": "Si2", "centre's_charge": 0.71, "centre's_neighbours": [{"atoms": "Si2–Ge3", "group": "GeH₃, which leaves", "length_ang": 2.624, "bond_order": 0.66, "charge": -0.03}, {"atoms": "Si2–Ge1", "group": "GeH₃", "length_ang": 2.396, "bond_order": 0.95, "charge": 0.18, "angle_from_the_leaving_atom": 90}, {"atoms": "Si2–F4", "group": "F", "length_ang": 1.755, "bond_order": 0.38, "charge": -0.69, "hydrogen_bonds_accepted": 0, "angle_from_the_leaving_atom": 176}, {"atoms": "Si2–H10", "group": "H", "length_ang": 1.492, "bond_order": 0.88, "charge": -0.19, "angle_from_the_leaving_atom": 86}, {"atoms": "Si2–H11", "group": "H", "length_ang": 1.489, "bond_order": 0.9, "charge": -0.17, "angle_from_the_leaving_atom": 86}], "imaginary_modes_counted_as_real_per_cm": ["53i", "19i"]}, {"point": "saddle 2", "what": "Between the two ends of its descents, Si2–Ge3 breaks and H15 moves from O6 to Ge3.", "unstable_mode_per_cm": "115i", "that_mode_mostly_changes": ["Si2–Ge3", "Ge3–H15"], "free_energy_at_25_C_kJ_per_mol": {"ωB97M-V": 104.7, "PBE0-D3(BJ)": 107.2, "r²SCAN-D4": 100.2, "LC-ωPBE-D3(BJ)": 118.9, "ωB97M-V in C-PCM": 128.9}, "energy_without_thermal_terms_by_ωB97M-V_kJ_per_mol": 56.3, "centre": "Si2", "centre's_charge": 0.76, "centre's_neighbours": [{"atoms": "Si2–Ge3", "group": "GeH₃, which leaves", "length_ang": 2.834, "bond_order": 0.49, "charge": -0.2}, {"atoms": "Si2–Ge1", "group": "GeH₃", "length_ang": 2.385, "bond_order": 0.96, "charge": 0.17, "angle_from_the_leaving_atom": 86}, {"atoms": "Si2–F4", "group": "F", "length_ang": 1.719, "bond_order": 0.44, "charge": -0.67, "hydrogen_bonds_accepted": 0, "angle_from_the_leaving_atom": 174}, {"atoms": "Si2–H10", "group": "H", "length_ang": 1.483, "bond_order": 0.9, "charge": -0.16, "angle_from_the_leaving_atom": 78}, {"atoms": "Si2–H11", "group": "H", "length_ang": 1.481, "bond_order": 0.91, "charge": -0.17, "angle_from_the_leaving_atom": 85}], "other_changing_bonds": [{"atoms": "Ge3–H15", "length_ang": 2.512, "bond_order": 0.04}]}, {"point": "the products' complex", "molecules": "GeSiH₅F + GeH₄ + 2 H₂O", "free_energy_at_25_C_kJ_per_mol": {"ωB97M-V": -39.2, "PBE0-D3(BJ)": -14.3, "r²SCAN-D4": -26.1, "LC-ωPBE-D3(BJ)": -27.1, "ωB97M-V in C-PCM": -34.3}, "energy_without_thermal_terms_by_ωB97M-V_kJ_per_mol": -82.4, "centre": "Si2", "centre's_charge": 0.93, "centre's_neighbours": [{"atoms": "Si2–Ge3", "group": "GeH₄, which leaves", "length_ang": 4.37, "bond_order": 0, "charge": 0.39}, {"atoms": "Si2–Ge1", "group": "GeH₃", "length_ang": 2.386, "bond_order": 0.97, "charge": 0.19}, {"atoms": "Si2–F4", "group": "F", "length_ang": 1.669, "bond_order": 0.54, "charge": -0.63, "hydrogen_bonds_accepted": 0}, {"atoms": "Si2–H10", "group": "H", "length_ang": 1.478, "bond_order": 0.92, "charge": -0.16}, {"atoms": "Si2–H11", "group": "H", "length_ang": 1.477, "bond_order": 0.92, "charge": -0.17}], "imaginary_modes_counted_as_real_per_cm": ["48i"]}], "barrier": {"at_25_C_kJ_per_mol": {"ωB97M-V": 105.4, "PBE0-D3(BJ)": 107.5, "r²SCAN-D4": 100.3, "LC-ωPBE-D3(BJ)": 118.9, "ωB97M-V in C-PCM": 128.9}, "range_over_the_methods_kJ_per_mol": 28.6, "that_range_as_percent_of_ωB97M-V's_barrier": 27, "by_ωB97M-V_it_runs": "from the separate reactants to saddle 1", "its_parts_by_ωB97M-V_kJ_per_mol": {"energy_in_a_vacuum": 107.1, "the_continuum": -55.5, "zero_point_energy": 4.2, "thermal_enthalpy": -0.5, "minus_T_times_entropy": 50.1}, "the_same_rise_by_the_structures'_B3LYP-D4_kJ_per_mol": 127.5}, "rates": [{"celsius": 25, "barrier_by_ωB97M-V_kJ_per_mol": 105.4, "log10_of_the_rate_per_second_with_1_mol_per_L_of_etchant": {"ωB97M-V": -5.7, "PBE0-D3(BJ)": -6.0, "r²SCAN-D4": -4.8, "LC-ωPBE-D3(BJ)": -8.0, "ωB97M-V in C-PCM": -9.8}, "log10_of_the_dilute_rate_constant_from_the_separate_reactants_by_ωB97M-V_L_per_mol_s": -5.7}, {"celsius": 80, "barrier_by_ωB97M-V_kJ_per_mol": 114.7, "log10_of_the_rate_per_second_with_1_mol_per_L_of_etchant": {"ωB97M-V": -4.1, "PBE0-D3(BJ)": -4.4, "r²SCAN-D4": -3.3, "LC-ωPBE-D3(BJ)": -6.0, "ωB97M-V in C-PCM": -7.5}}], "net_reaction": {"about": "That bond's reaction with the neutral reagent, between separate molecules in the continuum with no explicit water, each at 1 mol/L but for water, which is pure. Against eight measured equilibria, ωB97M-V's net reactions are 28 kJ/mol (109%) too favourable for the four in which HF replaces a borate's OH, and 6 (47%) off on average for the rest. Against the NBS tables (Wagman et al., J. Phys. Chem. Ref. Data 11, Suppl. 2, 1982), ωB97M-V in SMD hydrates a lone HF 14 kJ/mol (43%) too weakly, and a water 4 kJ/mol (16%) too strongly, which by itself makes the side with HF too high.", "smiles": "F + [GeH3][SiH2][GeH3] >> F[SiH2][GeH3] + [GeH4]", "free_energy_at_25_C_kJ_per_mol": {"ωB97M-V": -91.7, "PBE0-D3(BJ)": -72.5, "r²SCAN-D4": -87.4, "LC-ωPBE-D3(BJ)": -81.4, "CCSD(T)": -86.2, "ωB97M-V in C-PCM": -91.9}, "energy_without_thermal_terms_by_ωB97M-V_kJ_per_mol": -83.6}, "other_saddles_or_held_points": {"about": "These are the structures' own B3LYP-D4 energies, with no thermal terms, above the reactants' complex. None is on the paths above.", "list": [{"between": ["the reactants' complex", "an intermediate with the bond broken and a new group on the centre"], "is_a_saddle": true, "energy_kJ_per_mol": 115.3, "changing_bonds_ang": ["Si–Ge 3.03", "O–H 1.14", "O–H 1.29"]}]}, "starts_in_the_search": 9048, "series": ["Si–GeH₃, with H or GeH₃ on the centre, in which what changes is the number of GeH₃ groups on the centre", "Si(GeH₃)–GeH₃, with H or OH on the centre, in which what changes is the number of OH groups on the centre", "Si(GeH₃)–GeH₃, with H or F on the centre, in which what changes is the number of F groups on the centre", "MH₂ with two M′H₃ groups, one of which leaves, in which what changes is the elements M and M′", "SiH₂(GeH₃)–GeH₃ with each etchant"], "structures_ang": {"the separate cluster": ["Ge -1.961 -0.333 0.190", "Si 0.163 0.576 0.803", "Ge 1.845 -0.081 -0.761", "H -2.370 0.162 -1.212", "H -1.897 -1.874 0.157", "H -3.062 0.081 1.189", "H 0.534 0.108 2.167", "H 0.075 2.062 0.844", "H 1.973 -1.617 -0.805", "H 3.225 0.506 -0.394", "H 1.476 0.410 -2.177"], "the reactants' complex": ["Ge -1.109 -1.569 1.162", "Si -1.323 -0.393 -0.908", "Ge 0.467 -1.011 -2.367", "F 1.801 2.344 -1.362", "O -0.278 1.851 2.242", "O 1.845 1.084 0.741", "H 0.335 -1.458 1.693", "H -2.064 -1.015 2.241", "H -1.427 -3.066 0.961", "H -2.626 -0.727 -1.544", "H -1.300 1.073 -0.660", "H 1.816 -0.949 -1.621", "H 0.551 -0.089 -3.602", "H 0.266 -2.459 -2.862", "H 1.804 1.815 -0.515", "H -0.553 1.156 2.861", "H -1.044 1.970 1.658", "H 1.782 0.128 0.584", "H 1.057 1.317 1.300"], "saddle 1": ["Ge -0.389 0.759 -1.861", "Si 0.852 -1.075 -0.939", "Ge 2.299 0.657 0.339", "F -0.282 -2.276 -1.586", "O -2.329 -1.018 0.633", "O -1.114 0.523 2.125", "H -1.691 0.379 -2.618", "H -0.799 1.777 -0.769", "H 0.492 1.547 -2.864", "H 0.613 -1.602 0.437", "H 2.011 -1.599 -1.705", "H 3.501 0.136 1.212", "H 1.386 1.258 1.498", "H 2.895 1.996 -0.233", "H -1.773 -1.626 0.110", "H -1.610 -0.164 1.437", "H -2.846 -0.514 -0.018", "H -1.011 0.085 2.991", "H -0.205 0.758 1.811"], "intermediate 1": ["Ge -1.920 -0.712 1.164", "Si -1.479 0.695 -0.725", "Ge 0.011 -1.190 -1.781", "F -2.436 2.031 -0.111", "O 2.011 2.029 0.857", "O 1.949 -0.416 1.144", "H -0.623 -1.163 1.888", "H -2.816 -0.091 2.269", "H -2.606 -2.026 0.718", "H -0.253 1.542 -0.795", "H -2.331 0.554 -1.937", "H 0.547 -0.863 -3.226", "H 1.410 -1.536 -1.097", "H -0.510 -2.660 -1.991", "H 1.768 -0.833 0.258", "H 2.835 2.321 0.429", "H 1.295 2.274 0.242", "H 1.161 -0.620 1.690", "H 1.986 0.663 1.006"], "saddle 2": ["Ge -1.819 0.556 0.703", "Si 0.371 1.488 0.852", "Ge 1.173 -1.063 1.794", "F -0.020 3.105 0.421", "O -0.288 0.439 -2.851", "O 0.731 -1.432 -1.652", "H -2.897 1.565 0.218", "H -1.863 -0.645 -0.268", "H -2.285 0.036 2.082", "H 0.922 1.807 2.192", "H 1.342 1.260 -0.243", "H 1.240 -2.498 1.110", "H 2.651 -1.011 2.357", "H 0.412 -1.480 3.114", "H 0.793 -1.244 -0.683", "H 0.255 -0.576 -2.172", "H 0.268 1.233 -2.767", "H 0.162 -2.219 -1.745", "H -1.147 0.679 -2.463"], "the products' complex": ["Ge 0.659 1.892 0.435", "Si 0.785 0.839 -1.703", "Ge -2.800 -0.423 0.453", "F -0.213 1.776 -2.657", "O 2.358 -0.591 -0.359", "O 0.820 -2.247 1.196", "H 0.274 0.882 1.532", "H 2.022 2.510 0.814", "H -0.392 3.023 0.436", "H 2.071 0.966 -2.421", "H 0.153 -0.490 -1.830", "H -2.408 0.803 -0.387", "H -1.917 -1.618 0.049", "H -4.275 -0.780 0.196", "H -0.105 -2.085 0.944", "H 2.858 -1.156 -0.968", "H -2.595 -0.116 1.946", "H 1.835 -1.216 0.202", "H 0.869 -1.967 2.123"]}, "run_times": ["search by a learned potential (OrbMol-v2) plus a model of solvation, 3 runs (8 to 19 atoms): 15 to 800 s each on 16 vCPUs (AMD EPYC, Intel Xeon).", "convergence of saddles, with the descents to their ends, by B3LYP-D4 in C-PCM water, in PySCF, 4 runs (19 atoms): 547 to 925 s each on 8 vCPUs (AMD EPYC, Intel Xeon).", "relaxation of the lowest candidates by B3LYP-D4 in C-PCM water, in PySCF, 3 runs (19 atoms): 248 to 331 s each on 8 vCPUs (AMD EPYC, Intel Xeon).", "vibrations by B3LYP-D4 in C-PCM water, in PySCF, 5 runs (19 atoms): 348 to 409 s each on 16 vCPUs (AMD EPYC, Intel Xeon).", "relaxation of the lowest candidates by B3LYP-D4 in C-PCM water, in PySCF, 5 runs (2 to 11 atoms): 12 to 59 s each on 4 vCPUs (AMD EPYC).", "vibrations by B3LYP-D4 in C-PCM water, in PySCF, 5 runs (2 to 11 atoms): 7 to 201 s each on 4 vCPUs (AMD EPYC).", "search by a learned potential (OrbMol-v2) plus a model of solvation, 3 runs (2 to 8 atoms): 11 to 27 s each on 4 vCPUs (AMD EPYC).", "def2-TZVPD single points in PySCF, in four functionals in SMD water, and in ωB97M-V also in C-PCM and a vacuum, 10 runs (2 to 19 atoms): 11 to 365 s each on 4 vCPUs (AMD EPYC, Intel Xeon)."]}